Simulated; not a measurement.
{"formula": "FeInO3", "space_group": "P6_3/mmc", "property": "Bader charges", "method": {"name": "r²SCAN+U (U = 2.5 eV on Fe), with Bader's analysis of the density", "program": "our DFT code", "known_error": "In our tests on over 100 crystals, our DFT code's and VASP's mean charges of an element differed by 0.01 e in the median, and by about 0.3 e at most, in perchlorates, where our DFT code's match a calculation with all the electrons."}, "notes": ["A Bader charge is not an oxidation state: in a salt it's usually smaller, and in an alloy it also counts how the atoms share the space.", "Our own script averages the atoms' charges, and gives any maximum of the density on a bond between two like atoms of a non-metal or metalloid to those atoms.", "The remaining notes are on the crystal's structure and ground state.", "In our tests on oxides, the gap in r²SCAN with a U missed measured ones by 0.5 eV on average, and was about as often too wide as too narrow.", "r²SCAN+U can choose the wrong magnetic order, or give one to a crystal that really has none."], "caution": "The crystal's structure or ground state is in some doubt; see the notes after the results.", "structure": {"cell": {"a": 3.342, "c": 12.221}, "sites": [["Fe", "2c", "1/3", "2/3", 0.25], ["In", "2a", 0, 0, 0], ["O", "2b", 0, 0, 0.25], ["O", "4f", "1/3", "2/3", 0.0856]], "relaxed_in": "r²SCAN+U (U = 2.5 eV on Fe)", "starting_structure": "a measured one from the Crystallography Open Database"}, "values": {"mean_charges_e": {"Fe": 1.89, "In": 1.97, "O": -1.29}, "mean_basin_volumes_Å3": {"Fe": 8.6, "In": 11.6, "O": 13.0}}, "ground_state": {"method": "r²SCAN+U", "program": "our DFT code", "energy_above_hull_meV_per_atom": 12, "magnetic_order": "antiferromagnetic"}, "notes_on_the_results": {"notes": ["The remaining notes are on the crystal's structure and ground state.", "A non-collinear magnetic order, of which none was calculated, is likely to be lower.", "In its magnetic order, a distortion shifts atoms by up to 0.02 Å, which is averaged out in the structure that is given."]}, "run_times": {"this_property": ["Our DFT code, r²SCAN+U single point with Bader charges (40 atoms, 108 k-points, spin-polarised): 57 s on 16 vCPUs (Intel Xeon)."]}}